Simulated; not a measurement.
{"formula": "TlSn2VBr8", "space_group": "P-1", "property": "Mössbauer parameters", "of": {"nucleus": "119Sn"}, "method": {"name": "r²SCAN+rVV10", "program": "dft", "known_error": "In our tests its isomer shifts missed 27 measured ones by 0.12 mm/s on average, and its splittings were typically a quarter off, and too large for tin(II)."}, "notes": ["The parameters are for atoms at rest. Velocities are for the γ ray of 23.87 keV. They are calculated without the U, on the structure and in the magnetic order that r²SCAN+U+rVV10 gave. The splitting has the sign of eQVzz, for the excited level's tabulated quadrupole moment Q of −132 mb (Stone, IAEA, INDC(NDS)-0833, 2021).", "The hyperfine field rests on the calculated magnetic order, leaves out its orbital and dipolar parts, and isn't given as a value. At Sb in Pd₂MnSb it was 15% too large (Phys. Rev. C 13, OSTI 7362589).", "The isomer shift is against CaSnO₃ or SnO₂, from the density at the nucleus by a straight line that is fitted to the measured shifts of 27 sites. How well it ranks similar crystals hasn't been tested.", "Spin–orbit coupling is left out, which can move the gradients at and beside Tl and Sn. In our tests it moved some heavy elements' by next to nothing, and Bi's in Bi₂Se₃ by over half.", "The gradients are those of the magnetic state, whose order, uneven filling of the orbitals or slight distortion can give a site a gradient or an asymmetry that the structure's symmetry forbids.", "The remaining notes are on the crystal's structure and ground state.", "In our tests on five chlorides and bromides, the gap in r²SCAN with a U was up to 1.5 eV too narrow.", "r²SCAN+U+rVV10 can choose the wrong magnetic order, or give one to a crystal that really has none."], "caution": "The crystal's structure or ground state is in some doubt; see the notes after the results.", "structure": {"cell": {"a": 6.843, "b": 6.844, "c": 8.543, "alpha": 89.9, "beta": 71.5, "gamma": 98.01}, "sites": [["Tl", "1a", 0, 0, 0], ["Sn", "2i", 0.3534, 0.4466, 0.2681], ["V", "1b", 0, 0, 0.5], ["Br", "2i", 0.103, 0.7054, 0.6134], ["Br", "2i", 0.2238, 0.2184, 0.6331], ["Br", "2i", 0.2513, 0.5506, -0.0048], ["Br", "2i", 0.3262, 0.0371, 0.2288]], "relaxed_in": "r²SCAN+U+rVV10 (U = 1 eV on V)", "starting_structure": "a calculated one from the Alexandria database"}, "values": {"sites": {"Sn": {"isomer_shift_mm_per_s": 3.88, "quadrupole_splitting_mm_per_s": 0.57, "Vzz_1e21_V_per_m2": -6.79, "asymmetry": 0.24, "Vzz_axis": "at 32° to its shortest bond (to Br)", "contact_hyperfine_field_T": null}}}, "ground_state": {"method": "r²SCAN+U+rVV10", "program": "dft", "energy_above_hull_meV_per_atom": 54, "magnetic_order": "ferromagnetic", "kind_of_order_is_decided_in_this_method": false}, "notes_on_the_results": {"notes": ["At Sn the calculation gives a contact hyperfine field of −3.2 T, counted as positive along the crystal's net spin moment.", "By Löwdin's projections, Sn's valence shell holds 1.93 s and 1.48 p electrons, of which the p orbital along the axis of Vzz holds 0.55 electrons, and the two across it 0.47 each on average. These counts move charge from anions to cations, so they compare only between sites with like neighbours, and to about 0.03 electron. In our tests an imbalance of under 0.2 electron followed the gradient poorly. In a few test crystals an s electron was worth about +3.6 mm/s of shift, and a p electron −0.4.", "The remaining notes are on the crystal's structure and ground state.", "The crystal's relaxation moved far from the starting structure.", "The magnetic order is undecided, since the lowest states are too close to rank with confidence.", "The gap depends on the order: in r²SCAN+U+rVV10 and on the same k-points, another state, with opposed spins and no net moment, has a gap that is 0.12 eV wider.", "The electrons with a U may settle in several states, and this is the lowest that a search found in this cell."]}, "run_times": {"this_property": ["r²SCAN+rVV10 single point, 3 runs (12 atoms, spin-polarised): from 32 s (36 k-points) to 60 s (120 k-points) on 16 vCPUs, summing to 2.3 min.", "r²SCAN+rVV10 single point with electric field gradients (12 atoms, 120 k-points, spin-polarised): 91 s on 16 vCPUs (Intel Xeon).", "Together these used 61 vCPU-minutes."]}}